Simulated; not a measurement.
{"formula": "Ag4Zn", "space_group": "I4/m", "property": "orbital make-up of the electronic states", "method": {"name": "r²SCAN, with Löwdin's projections of the states", "program": "our DFT code", "known_error": "In our tests on 61 crystals, our DFT code and VASP agreed within 0.05 eV on a centre and 1 point on a share nine times in ten, but another choice of orbitals often changes a share by 10 to 60% of itself, and typically moves a centre by 0.1 eV, or by 0.3 for an early metal's d and 0.7 for a metal's p."}, "notes": ["Our DFT code projects the states on free atoms' orbitals, made orthogonal by Löwdin's method, and our own script averages over energy, so counts and shares are approximate.", "A shell's centre is the mean energy of the middle 80% of its filled states, over all its element's atoms, and its marks are the means around their 10% and 90% points. Its count includes its share of the bonds, so a formally empty shell has one too.", "In our tests against measurement (in arXiv:1505.05245 and arXiv:2007.11150), r²SCAN put the d states of Zn and Cd 1.6 to 3.2 eV too high.", "Energies are from the Fermi level, and states are counted down to −12 eV, or −17 for Zn 3d. A shell may have gaps between its marks, so its centre is a mean and needn't be a level. Weight in a distant band can pull a mark far out, and the centre too.", "Densities of states are of both spins, and are converged to about 5%, except beside narrow peaks and in dips. Those at the Fermi level are averaged over about 0.1 eV, so beside a steep edge they take in its tail."], "caution": "Some of these results are doubtful; see the notes after them.", "values": {"filled_shells": {"Ag 4d": {"electrons_per_atom": 9.9, "centre_eV": -4.96, "lower_mark_eV": -6.3, "upper_mark_eV": -3.7}, "Zn 3d": {"electrons_per_atom": 10.0, "centre_eV": -7.67, "lower_mark_eV": -7.8, "upper_mark_eV": -7.0}}, "states_at_the_fermi_level_per_eV_per_atom": 0.26, "mean_states_per_eV_per_atom_in_ranges_from_the_fermi_level": {"−1.5 to 0 eV": 0.26, "−0.3 to 0 eV": 0.27, "0 to 0.3 eV": 0.26, "0 to 1.5 eV": 0.26}, "shares_at_the_fermi_level_percent": {"Ag 4d": 12, "the rest": 88}, "states_at_the_fermi_level_per_eV_per_atom_of_its_element": {"Ag 4d": 0.038, "Zn 3d": 0.005}}, "structure": {"cell": {"a": 6.382, "c": 4.087}, "sites": [["Ag", "8h", 0.202, 0.3964, 0], ["Zn", "2a", 0, 0, 0]], "relaxed_in": "r²SCAN", "starting_structure": "a calculated one from the Alexandria database"}, "ground_state": {"method": "r²SCAN", "program": "our DFT code", "energy_above_hull_meV_per_atom": 16, "magnetic_order": "none"}, "notes_on_the_results": {"notes": ["Within 1.5 eV of the Fermi level the density of states, per eV and atom and averaged over about 0.1 eV, is highest (0.27) at +0.55 eV. Within 1.5 eV of the Fermi level it is lowest (0.23) at the upper end of that range.", "The rest of the states lies in shells that aren't named, such as most elements' outer s, or in no orbital, as between the atoms. At the Fermi level it is so large that the named shells are a poor description. Most metals' empty p shells aren't projected on, so their neighbours' counts and shares take in part of that weight."]}, "run_times": {"this_property": ["Our DFT code, r²SCAN single point with density of states (5 atoms, 10×10×10 k-mesh, 19×19×19 k-mesh for the density of states): 19 s on 16 vCPUs (AMD EPYC)."]}}